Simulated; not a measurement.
{"formula": "Pt2CoGe", "space_group": "Fmmm", "property": "Bader charges", "method": {"name": "r²SCAN, with Bader's analysis of the density", "program": "our DFT code", "known_error": "In our tests on over 100 crystals, our DFT code's and VASP's mean charges of an element differed by 0.01 e in the median, and by about 0.3 e at most, in perchlorates, where our DFT code's match a calculation with all the electrons."}, "notes": ["Sites are numbered by element in the order of the structure's list, and are given only where an element's atoms differ by 0.05 e or more.", "A Bader charge is not an oxidation state: in a salt it's usually smaller, and in an alloy it also counts how the atoms share the space.", "Our own script averages the atoms' charges, and gives any maximum of the density on a bond between two like atoms of a non-metal or metalloid to those atoms.", "Electrons between the atoms, as in an electride, count as an atom's unless the density has a maximum there.", "The values leave out spin–orbit coupling.", "The remaining notes are on the crystal's structure and ground state.", "r²SCAN puts the magnetic metals Cr, Fe and Co too low in energy beside many of their compounds, so one that has been made can seem unstable, most of all where that element is among its competing phases.", "r²SCAN can give a metal moments that are too large, or that the real one lacks, and can choose the wrong order."], "structure": {"cell": {"a": 7.477, "b": 7.57, "c": 7.973}, "sites": [["Pt", "8f", 0.25, 0.25, 0.25], ["Pt", "8g", 0.1943, 0, 0], ["Co", "8h", 0, 0.3076, 0], ["Ge", "8i", 0, 0, 0.2589]], "relaxed_in": "r²SCAN", "starting_structure": "a calculated one from the Alexandria database"}, "values": {"mean_charges_e": {"Pt": -0.54, "Co": 0.45, "Ge": 0.64}, "charges_of_unlike_sites_e": {"Pt1": -0.58, "Pt2": -0.5}, "mean_basin_volumes_Å3": {"Pt": 17.2, "Co": 10.4, "Ge": 11.6}}, "ground_state": {"method": "r²SCAN", "program": "our DFT code", "energy_above_hull_meV_per_atom": 90, "magnetic_order": "antiferromagnetic"}, "run_times": {"this_property": ["Our DFT code, r²SCAN single point with Bader charges, with its SCF unconverged (16 atoms, 392 k-points, spin-polarised): 5.5 min on 16 vCPUs (AMD EPYC).", "Our DFT code, r²SCAN single point with Bader charges (16 atoms, 392 k-points, spin-polarised): 3.9 min on 32 vCPUs (AMD EPYC).", "Together these used 3.6 vCPU-hours."]}}